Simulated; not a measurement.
{"material": "amorphous Ga₁₃Se₈₇", "nominal_atomic_percent": {"Ga": 13.0, "Se": 87.0}, "how_its_cells_were_made": "A learned potential (a NEP) cooled 6 melts of about 100 atoms (starting temperature 1200 K) at 0.7 K/ps, under 0.3 GPa, and another, PET-MAD, annealed them. VASP, in r²SCAN+rVV10 without spin, then relaxed each glass's atoms and volume at 0 K. The melts were cooled under a load, which was chosen to bring six trial glasses near their measured densities. So fast a quench leaves more disorder than a real glass has, and the composition may really crystallise or unmix.", "cells": 6, "density": {"method": "The volume that VASP's r²SCAN+rVV10 gave after the learned potential's quench.", "known_error": "It was about 4% under the measured density in 32 chalcogenide glasses and films.", "g_per_cm3": 4.38}, "thermal_conductivity": {"method": "Calculated by the harmonic theory of Allen and Feldman, in r²SCAN+rVV10 without spin, by our plane-wave PAW DFT code. That relaxed each cell's atoms again at its volume, to 0.003 eV/Å, and found its force constants by perturbation theory, at 420 eV and Γ. They were interpolated to 4×4×4 wavevectors. The long-ranged forces of the Born charges are left out in every cell, where the filled and empty levels at that k-point, which may be a defect's, lie within 0.5 eV, and the levels there are smeared by 0.05 eV. A mode's diffusivity sums its couplings to the others by the heat flux, and we gave that sum's delta function a Gaussian's standard deviation of 0.35 to 0.38 meV, which is four spacings of the lower half of the modes. The modes have Bose–Einstein statistics, and the structure is frozen at every temperature. Anharmonicity, the long free paths of sound waves, any electrons' heat and a film's interfaces are left out.", "known_error": "It usually reads low, and it failed its check on changes. For about 35 chalcogenide glasses and films at room temperature, it gave a median of about 0.75 of the measured value, and 0.6 to 1.15 for eight in ten. Most bulk selenides read about 0.7, as did Ge₂Sb₂Te₅, the best-measured film, while one laboratory's films and two Te-rich glasses mostly read high. It followed the changes among bulk Ge–Ga–Se glasses, but among like tellurides it did worse than assuming none. Other temperatures are unchecked, and many such glasses soften or crystallise below 600 K.", "numerical_tests": "In tests on about ten chalcogenide cells, another k-point moved the value at 300 K by up to 4%, and the recommended 500 eV by about 1% at most. Leaving out the Born charges' forces lowered it by 2 to 6%. VASP's force constants, with our own sum, gave 7% more in one cell. Twice the atoms moved GeSe₂'s by −1 ± 3%.", "at_300_k_w_per_m_k": 0.146, "its_standard_error_over_the_cells": 0.003, "by_cell_at_300_k_w_per_m_k": {"1": 0.143, "2": 0.156, "3": 0.141, "4": 0.137, "5": 0.149, "6": 0.146}, "thermal_diffusivity_at_300_k_mm2_per_s": 0.109, "by_temperature_w_per_m_k": {"100 K": 0.133, "150 K": 0.14, "200 K": 0.143, "250 K": 0.145, "300 K": 0.146, "400 K": 0.146, "500 K": 0.147, "600 K": 0.147}}, "minimum_thermal_conductivity": {"method": "Cahill and Pohl's formula, for comparison, with the speeds of sound from Voigt's averages of VASP's r²SCAN+rVV10 elastic constants. For those a learned potential proposed how the ions follow a strain.", "known_error": "It reads high. For about 35 chalcogenides, the value at 300 K was a median 1.3 times the measured one, and 1.1 to 2.1 for eight in ten. Such cells' Young's moduli average about 14% under the measured ones, so the speeds are probably a little low.", "longitudinal_and_transverse_speeds_km_per_s": [2.2, 1.2], "at_300_k_w_per_m_k": 0.27, "at_high_temperature_w_per_m_k": 0.27}, "thermodynamics": {"method": "Our harmonic sums over the same r²SCAN+rVV10 modes of our DFT code, at constant volume.", "known_error": "They weren't checked against measurements. They leave out anharmonicity, expansion, the glass transition and the configurational entropy.", "heat_capacity_j_per_g_k": {"100 K": 0.229, "150 K": 0.269, "200 K": 0.289, "250 K": 0.3, "300 K": 0.306, "400 K": 0.312, "500 K": 0.315, "600 K": 0.317}, "vibrational_entropy_at_300_k_j_per_k_and_mole_of_atoms": 42.9, "zero_point_energy_mev_per_atom": 25.3}, "vibrations": {"method": "Our sums over the same harmonic r²SCAN+rVV10 modes and Allen–Feldman diffusivities of our DFT code, with the cells pooled. A participation ratio is 1 where all atoms share a mode's energy equally.", "known_error": "They weren't checked against measurements. In four cells of various glasses, VASP's wavenumbers agreed within about 5 cm⁻¹ (root mean square). So small a cell describes the lowest band poorly, and overstates a localised mode's participation ratio.", "columns": ["per cent of the modes", "their mean diffusivity in mm²/s", "per cent of the conductivity at 300 K", "their mean participation ratio at Γ"], "by_wavenumber_per_cm": {"0 to 20": [3.2, 0.384, 11.9, 0.37], "20 to 40": [10.1, 0.257, 25.2, 0.45], "40 to 60": [11.6, 0.188, 20.9, 0.46], "60 to 80": [11.0, 0.147, 15.5, 0.46], "80 to 100": [9.7, 0.112, 10.4, 0.44], "100 to 120": [9.0, 0.082, 7.0, 0.35], "120 to 140": [5.9, 0.046, 2.5, 0.26], "140 to 160": [0.8, 0.013, 0.1, 0.06], "160 to 180": [2.7, 0.011, 0.3, 0.09], "180 to 200": [4.0, 0.016, 0.6, 0.11], "200 to 220": [4.9, 0.022, 0.9, 0.14], "220 to 240": [6.8, 0.027, 1.6, 0.19], "240 to 260": [8.7, 0.023, 1.7, 0.18], "260 to 280": [9.0, 0.016, 1.2, 0.13], "280 to 300": [2.3, 0.008, 0.2, 0.06], "300 to 320": [0.2, 0.0, 0.0, 0.03]}}, "run_times": ["r²SCAN+rVV10 relaxation, perturbation theory and Allen–Feldman sums in our DFT code, 6 runs (97 to 104 atoms): 3,176 to 4,539 s each on 16 vCPUs (AMD EPYC)."]}